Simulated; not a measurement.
{"formula": "C9H14Br4", "space_group": "P-1", "property": "spin–orbit splittings at the band edges", "method": {"name": "r²SCAN with spin–orbit coupling", "program": "dft", "known_error": "In our tests on 11 semiconductors with no atom heavier than tellurium, r²SCAN's split-off energies were typically 5% under the measured ones (in Carrier and Wei, arXiv:cond-mat/0403409), while its gaps are usually too narrow, and its spin splittings have had only one test against measurement (Sakano et al., arXiv:1205.3005)."}, "notes": ["The bands, and so the gap, were made self-consistent with spin–orbit coupling, with no atom moved.", "The crystal has an inversion, which with time reversal keeps every level twofold, so no band's spins are split.", "Coordinates of k are in the reciprocal axes of the conventional cell.", "The remaining notes are on the crystal's structure and ground state.", "In a crystal of molecules, the gap in r²SCAN+rVV10 was typically 35 to 45% narrower than by G₀W₀ in our tests."], "structure": {"cell": {"a": 7.52, "b": 8.862, "c": 9.389, "alpha": 88.62, "beta": 78.05, "gamma": 72.77}, "sites": [["C", "2i", 0.06, 0.4067, 0.1916], ["C", "2i", 0.0918, 0.1128, 0.1318], ["C", "2i", 0.1276, 0.2682, 0.0828], ["C", "2i", 0.1349, 0.3881, 0.3311], ["C", "2i", 0.1875, 0.8567, 0.26], ["C", "2i", 0.1982, 0.0261, 0.2476], ["C", "2i", 0.3533, 0.325, 0.3041], ["C", "2i", 0.4069, 0.0294, 0.223], ["C", "2i", 0.4393, 0.1482, 0.3228], ["H", "2i", 0.0611, 0.8663, 0.8292], ["H", "2i", 0.0617, 0.3038, -0.0107], ["H", "2i", 0.0702, 0.3134, 0.4056], ["H", "2i", 0.0881, 0.5048, 0.3856], ["H", "2i", 0.089, 0.509, 0.1357], ["H", "2i", 0.1339, 0.0345, 0.0343], ["H", "2i", 0.1224, 0.08, 0.3554], ["H", "2i", 0.2797, 0.2508, 0.0405], ["H", "2i", 0.3897, 0.1211, 0.436], ["H", "2i", 0.3997, 0.3873, 0.3818], ["H", "2i", 0.4158, 0.3586, 0.1965], ["H", "2i", 0.4066, 0.8745, 0.6918], ["H", "2i", 0.4566, 0.0512, 0.1087], ["H", "2i", 0.498, 0.9125, 0.2421], ["Br", "2i", 0.0767, 0.1513, 0.7069], ["Br", "2i", 0.2256, 0.5227, 0.7549], ["Br", "2i", 0.2884, 0.7565, 0.427], ["Br", "2i", 0.3287, 0.7264, 0.0822]], "relaxed_in": "r²SCAN+rVV10", "starting_structure": "a measured one from the Crystallography Open Database"}, "values": {"r²SCAN_gap_without_the_coupling_eV": 3.63, "r²SCAN_gap_with_the_coupling_eV": 3.58, "valence_top_at": "zone-boundary point k = (0.5, 0, 0)", "conduction_bottom_at": "Γ", "valence_spin_splitting_meV": 0, "valence_spin_splitting_coefficient_α_eV_Å": 0, "conduction_spin_splitting_meV": 0, "conduction_spin_splitting_coefficient_α_eV_Å": 0}, "ground_state": {"method": "r²SCAN+rVV10", "program": "dft", "energy_above_hull_meV_per_atom": 89, "magnetic_order": "none"}, "notes_on_the_results": {"notes": ["Without the coupling, the valence edge at the zone-boundary point k = (0.5, 0, 0) has three levels within 226 meV. With it, the second pair of levels there lies 151 meV lower than the first, and the third 321 meV lower. The closest fit to one threefold level has a split-off energy of 195 meV. That doesn't count as a value, since without the coupling another level lies only 13 meV beyond them, and may be among those pairs.", "Without the coupling, the conduction edge isn't a threefold level that lies clear of the other bands, so it gets no split-off energy."]}, "run_times": {"this_property": ["r²SCAN single point, 2 runs (54 atoms): 9 s (75 k-points) and 11 s (18 k-points) on 16 vCPUs.", "r²SCAN single point with band energies, 2 runs (54 atoms, 18 k-points): 16 s (bands at 29 k-points) and 22 s (bands at 53 k-points) on 16 vCPUs (Intel Xeon).", "r²SCAN+SOC single point with band energies (54 atoms, 18 k-points, with a search for the band edges over many further k-points): 34 s on 16 vCPUs (Intel Xeon).", "Together these used 25 vCPU-minutes."]}}